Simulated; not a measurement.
{"formula": "Cs2MgInSb2", "space_group": "Ibam", "property": "plasma frequency and Fermi velocity", "method": {"name": "r²SCAN+rVV10", "program": "The DFT code and BoltzTraP2 26.3.1", "known_error": "In our tests on 28 metals, its plasma frequencies missed the measured ones by 13% in the median and were mostly too high, most of all in the magnets Fe and FeSn, at 1.7 and 2.6 times the measured."}, "notes": ["BoltzTraP2 interpolated the bands from 1352 irreducible k-points. The sums over the Fermi surface are at 300 K, without spin–orbit coupling. The plasma frequency is Drude's, unscreened. All electrons are taken to have one mean free path λ, which isn't calculated. Correlations that make electrons heavier are left out."], "caution": "Some of these results are doubtful; see the notes after them.", "structure": {"cell": {"a": 7.242, "b": 17.13, "c": 7.262}, "sites": [["Cs", "8j", 0.238, 0.3258, 0], ["Mg", "4a", 0, 0, 0.25], ["In", "4b", 0.5, 0, 0.25], ["Sb", "8j", 0.236, 0.0908, 0]], "relaxed_in": "r²SCAN+rVV10", "starting_structure": "a calculated one from the Alexandria database"}, "values": {"plasma_frequency_eV": 2.18, "rms_fermi_velocity_1e5_m_per_s": 7.21, "resistivity_times_mean_free_path_1e-16_ohm_m2": 75.0, "lowest_plasma_frequency_eV": 0.09, "highest_plasma_frequency_eV": 2.96, "resistivity_times_mean_free_path_along_best_axis_1e-16_ohm_m2": 40.8, "resistivity_times_mean_free_path_along_worst_axis_1e-16_ohm_m2": null}, "ground_state": {"method": "r²SCAN+rVV10", "program": "dft", "energy_above_hull_meV_per_atom": 59, "magnetic_order": "none"}, "notes_on_the_results": {"notes": ["The plasma frequency is 2.96 eV along c, 2.35 along a and 0.09 along b, with a root mean square of 2.18. On their own k-mesh, these sums have 0.13 states per eV and atom at the Fermi level.", "The resistivity times λ is 40.8 × 10⁻¹⁶ Ω m² along c, 64.6 along a and 29000 along b, with a harmonic mean of 75.0. A product of over 999 isn't given as a value, since it is only rough, and the k-mesh's noise can make it far too low.", "A plasma frequency under 0.2 eV may be mostly the k-mesh's noise."]}, "run_times": {"this_property": ["r²SCAN+rVV10 single point with band energies, 9 runs (12 atoms, 120 k-points): from 16 s (bands at 40 k-points) to 3.0 min (bands at 1,352 k-points) on 16 vCPUs (Intel Xeon), summing to 8.3 min.", "BoltzTraP2, band interpolation and Boltzmann transport, 5 runs (12 atoms, 2 bands): from 2 s (40 irreducible k-points) to 8 s (1,352 irreducible k-points) on 4 vCPUs (Intel Xeon), summing to 17 s.", "Together these used 2.2 vCPU-hours."]}}